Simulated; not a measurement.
{"formula": "MgInF3", "space_group": "Pm-3m", "property": "effective masses", "method": {"name": "r²SCAN without spin–orbit coupling or phonons, as the bare bands' conductivity masses, averaged over each edge's carriers at 300 K", "program": "The DFT code and BoltzTraP2 26.3.1", "known_error": "In our tests against HSE06 with spin–orbit coupling, r²SCAN's mean masses were 8% off for the electrons of 12 semiconductors and 13% off for the holes of nine, which were mostly too light."}, "notes": ["The distance to the next band is the least at one k-point, among the states within 0.1 eV of the edge.", "Spin–orbit coupling on its heavy atoms can change the masses markedly.", "The remaining notes are on the crystal's structure and ground state.", "The gap of a halide in r²SCAN is typically 25 to 35% too narrow, by our tests."], "structure": {"cell": {"a": 4.073}, "sites": [["Mg", "1a", 0, 0, 0], ["In", "1b", 0.5, 0.5, 0.5], ["F", "3d", 0.5, 0, 0]], "relaxed_in": "r²SCAN", "starting_structure": "a calculated one from the Alexandria database"}, "values": {"electron_mass_mₑ": 0.42, "electron_density_of_states_mass_mₑ": 1.0, "effective_density_of_conduction_states_at_300_K_per_cm3": 2.6e+19, "conduction_bottom_at": "X", "distance_to_the_next_conduction_band_eV": 3.56, "hole_mass_mₑ": 1.5, "hole_density_of_states_mass_mₑ": 3.5, "effective_density_of_valence_states_at_300_K_per_cm3": 1.7e+20, "valence_top_at": "M", "distance_to_the_next_valence_band_eV": "over 3"}, "ground_state": {"method": "r²SCAN", "program": "dft", "energy_above_hull_meV_per_atom": 95, "magnetic_order": "none"}, "notes_on_the_results": {"notes": ["Holes, whose edge lies at M: 1.52 mₑ in all directions. Their density-of-states mass, with all bands and valleys, is 3.53 mₑ. At the edge's own wavevector, the next band lies 3.51 eV lower. Among the states within 0.1 eV of the edge, that vertical distance falls to about 3.41 eV."]}, "run_times": {"this_property": ["r²SCAN single point with band energies, 6 runs (5 atoms, 128 k-points): from 4 s (bands at 40 k-points) to 14 s (bands at 320 k-points) on 4 vCPUs (Intel Xeon), summing to 39 s.", "BoltzTraP2, band interpolation and Boltzmann transport (5 atoms, 2 bands, 524 irreducible k-points): 24 s on 4 vCPUs (Intel Xeon).", "Together these used 4.2 vCPU-minutes."]}}